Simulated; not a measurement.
{"formula": "VB2", "space_group": "P6/mmm", "property": "the elastic constants, and the bulk, shear and Young's moduli", "method": {"name": "small strains, starting from the crystal as relaxed in PBE+D3", "program": "our DFT code", "run_in": "PBE+D3", "as_run": ["Our DFT code strained the relaxed crystal, in PBE+D3."], "in_general": "The cell is strained slightly along each independent direction, its atoms are relaxed, and the elastic constants are read from the stresses, in the ground state's own method and magnetic order. The moduli are Hill's means for a dense polycrystal at 0 K. They say how a perfect crystal gives at first, and nothing of when it yields or breaks. Our DFT code, VASP or ABINIT gives the forces and stresses, and our own scripts fit the constants to them. Outside our DFT code they also relax the atoms, and they correct VASP's stress for its cutoff."}, "notes": ["Our DFT code strained the relaxed crystal, in PBE+D3."], "values": {"bulk_modulus_in_GPa": 302, "shear_modulus_in_GPa": 264, "Young's_modulus_in_GPa": 613}, "structure": {"cell": {"a": 2.969, "c": 2.985}, "sites": [["V", "1a", 0, 0, 0], ["B", "2d", "1/3", "2/3", 0.5]], "relaxed_in": "PBE+D3", "starting_structure": "a measured one from the Crystallography Open Database"}, "notes_on_the_results": {"notes": ["Elastic constants in GPa (atoms relaxed under strains of about 2%, x along a and y in the plane of a and b): C₁₁ = 725, C₁₂ = 123, C₁₃ = 134, C₃₃ = 519, C₄₄ = 251.", "A polycrystal, by Hill's mean: bulk modulus 302 GPa, shear modulus 264 GPa, Young's modulus 613 GPa, Poisson's ratio 0.16."]}, "run_times": {"this_calculation": ["Our DFT code, PBE+D3 relaxation in a fixed cell for the elastic constants, 2 runs (3 atoms, 25×25×25 k-mesh, 1 step): 3 s each on 4 vCPUs (AMD EPYC).", "Our DFT code, PBE+D3 relaxation in a fixed cell for the elastic constants, 2 runs (3 atoms, 25×25×25 k-mesh, 3 steps): 10 to 14 s each on 16 vCPUs.", "Together these used 6.8 vCPU-minutes."]}}